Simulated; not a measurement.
{"material": "amorphous ScTaO₄ on GaAs", "family": "amorphous insulators on silicon, germanium and other cubic channels", "design": {"channel": "GaAs", "host": "Sc", "guest": "Ta", "share": 0.5, "nitrogen": 0}, "what": "band alignment of amorphous ScTaO₄ and GaAs(001), as the mean of 10 stacks", "method": "A stack is periodic, with two abrupt interfaces on GaAs(001), and has no native oxide, interlayer, hydrogen or fixed charge. Both of the channel's faces end in Ga. The insulator has just enough extra anions to take the electrons of the faces' cut bonds. The insulator was melted and quenched between the faces by the learned potential PET-MAD, with every mass set to 25 u, under restraints that keep the channel whole, its back bonds free of anions, the anions apart and the film unpolarised. Then r²SCAN relaxed it for up to about eight steps at one k-point, with the channel's inner planes held, and lined up the two sides by the potentials at their atoms. The insulator's edges are medians over 6 cells of the glass alone, which PET-MAD quenched and r²SCAN relaxed. They are from PBE0 with 1/ε∞ of exact exchange, in one snapshot of PET-MAD's zero-point and 300 K vibrations. The channel's edges are HSE06's at r²SCAN's lattice, with the valence edge raised as spin–orbit coupling raises r²SCAN's. The code is our DFT code, but for the channel's lattice and spin–orbit shift and the glass's ε∞, which are VASP's. The optical permittivity is from r²SCAN in VASP.", "check_against_measurements": {"summary": "This method failed its check, against internal photoemission from one group on 12 channels and photoemission from seven groups on silicon. Between channels, a change in the insulator's conduction edge over the channel's valence edge was 0.68 eV off (root mean square), where 0.5 was allowed and predicting no change gives 0.70. A change of insulator was 0.69 eV off for electrons, against 0.64, and 0.87 for holes, against 0.92. Without silica, both were about twice as far off as predicting no change. Against internal photoemission, the conduction edges of insulators other than silica lay 0.5 eV too low on silicon, on average, and 0.5 eV too high on germanium. Barriers for holes were 0.7 eV too high on average, and Al₂O₃'s and HfO₂'s on silicon 0.9 to 2.3 eV too high. Nine of the alloy channels weren't compared, SiGe among them. The channel's gap, which the barrier for electrons subtracts, is unchecked, as are the density, the permittivity and the bonds.", "properties": {}}, "caveats": ["The potential feels no long-range field, and it sets where the ions near the interface end up, and so the interface's dipole. Melting eight pairs again in r²SCAN moved their mean barriers by up to 0.7 eV, and the standard errors leave that out.", "A stack has a gap if r²SCAN gives it over 0.3 eV at its one k-point. The others are averaged in, and the mean is unsound if they are the majority.", "By our own rule, a cell is partly crystallised if its cations' strongest Bragg peak is over half a perfect crystal's. Glassy ones have 0.15 to 0.4 of it, and some lie between.", "The hybrid's gaps of these glasses can miss those of real films by about 2 eV either way. Silica's is 9.9 eV against a measured 8.9 (Afanas'ev and Stesmans, 2000)."], "percent_of_stacks_with_a_gap": 100.0, "channel_gap_ev": 1.231, "values": {"electron_barrier_ev": 1.449, "hole_barrier_ev": 3.064, "insulator_gap_ev": 5.745, "density_g_cm3": 5.611, "optical_permittivity": 3.879}, "standard_errors_of_sampling": {"electron_barrier_ev": 0.106, "hole_barrier_ev": 0.098, "insulator_gap_ev": 0.099, "density_g_cm3": 0.058, "optical_permittivity": 0.041}, "standard_deviation_between_stacks_ev": 0.251, "with_the_glass_edges_from": {"r2scan": {"electron_barrier_ev": 0.671, "hole_barrier_ev": 2.137}, "hse06": {"electron_barrier_ev": 1.09, "hole_barrier_ev": 2.804}, "dielectric_dependent_pbe0_at_rest": {"electron_barrier_ev": 1.52, "hole_barrier_ev": 3.26}}, "partly_crystallised_but_counted_with_the_rest": {"stacks": "0 of 10", "cells_of_the_glass": "0 of 6"}, "definitions": "The barrier for holes is the channel's valence edge less the insulator's, and that for electrons is the insulator's conduction edge less the channel's. By our own rule, the glass's valence edge passes over one filled level for every 20 anions, which in oxides usually puts it 0.2 to 0.7 eV under the highest, and with nitrogen can put it further. Its conduction edge passes over up to as many empty levels that are spread over fewer than ten atoms.", "run_times": ["r²SCAN and HSE06 on the channel's crystal in our DFT code (8 atoms): 46 s on 16 vCPUs (Intel Xeon).", "melt, quench and vibrations of the glass with PET-MAD, 6 runs (102 atoms): 1,487 to 1,581 s each on 4 vCPUs (AMD EPYC).", "r²SCAN relaxation of the glass in our DFT code, 6 runs (102 atoms): 207 to 460 s each on 16 vCPUs (AMD EPYC).", "levels of the glass in our DFT code, once with HSE06 and twice with dielectric-dependent PBE0, 6 runs (102 atoms): 228 to 411 s each on 16 vCPUs (AMD EPYC).", "melt and quench of the insulator on the channel with PET-MAD, 10 runs (226 atoms): 925 to 1,587 s each on 16 vCPUs (AMD EPYC, Intel Xeon).", "r²SCAN relaxation of the stack in our DFT code, 10 runs (226 atoms): 257 to 800 s each on 16 vCPUs (AMD EPYC, Intel Xeon)."]}